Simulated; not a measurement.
{"formula": "LaCe3Y2N6", "space_group": "C2/m", "property": "orbital make-up of the electronic states", "method": {"name": "r²SCAN, with Löwdin's projections of the states", "program": "our DFT code", "known_error": "In our tests on 61 crystals, our DFT code and VASP agreed within 0.05 eV on a centre and 1 point on a share nine times in ten, but another choice of orbitals often changes a share by 10 to 60% of itself, and typically moves a centre by 0.1 eV, or by 0.3 for an early metal's d and 0.7 for a metal's p."}, "notes": ["Our DFT code projects the states on free atoms' orbitals, made orthogonal by Löwdin's method, and our own script averages over energy, so counts and shares are approximate.", "A shell's centre is the mean energy of the middle 80% of its filled states, over all its element's atoms, and its marks are the means around their 10% and 90% points. Its count includes its share of the bonds, so a formally empty shell has one too.", "What a shell has below the lowest energy that is counted, as in the 2s bands of N, O and F, is left out, so its count can be short.", "Energies are from the Fermi level, and states are counted down to −12 eV. A shell may have gaps between its marks, so its centre is a mean and needn't be a level. Weight in a distant band can pull a mark far out, and the centre too.", "Densities of states are of both spins, and are converged to about 5%, except beside narrow peaks and in dips. Those at the Fermi level are averaged over about 0.1 eV, so beside a steep edge they take in its tail.", "The rest of the states lies in shells that aren't named, such as most elements' outer s, or in no orbital, as between the atoms. Most metals' empty p shells aren't projected on, so their neighbours' counts and shares take in part of that weight.", "The d shells of La, Ce and Y are wide enough to take in part of the neighbours' states, so their weight in the filled states and at the Fermi level can be too high.", "The f shell of La is empty in the free atom, so its count is mixed in from other states, and its weight in the filled states and at the Fermi level depends much on the projection.", "These states are calculated without spin–orbit coupling, which would split Ce 4f.", "The remaining notes are on the crystal's structure and ground state.", "r²SCAN leaves the 4f electron of trivalent Ce at the Fermi level, which can make an insulator a metal. A partly filled 4f shell has several states in r²SCAN, and a calculation can end in one that is up to 0.1 eV per atom above the lowest.", "r²SCAN can give a metal moments that are too large, or that the real one lacks, and can choose the wrong order."], "caution": "The crystal's structure or ground state is in some doubt; see the notes after the results.", "structure": {"cell": {"a": 6.196, "b": 10.73, "c": 6.179, "beta": 109.47}, "sites": [["La", "2a", 0, 0, 0], ["Ce", "2d", 0, 0.5, 0.5], ["Ce", "4h", 0, 0.1675, 0.5], ["Y", "4g", 0, 0.3336, 0], ["N", "4i", 0.2654, 0, 0.7503], ["N", "8j", 0.2417, 0.326, 0.7474]], "relaxed_in": "r²SCAN", "starting_structure": "a calculated one from the Alexandria database"}, "values": {"filled_shells": {"La 5d": {"electrons_per_atom": 1.5, "centre_eV": -2.75, "lower_mark_eV": -4.1, "upper_mark_eV": -0.5}, "La 4f": {"electrons_per_atom": 0.2, "centre_eV": -2.5, "lower_mark_eV": -3.7, "upper_mark_eV": -1.1}, "Ce 5d": {"electrons_per_atom": 1.6, "centre_eV": -2.98, "lower_mark_eV": -4.1, "upper_mark_eV": -1.1}, "Ce 4f": {"electrons_per_atom": 1.0, "centre_eV": -1.08, "lower_mark_eV": -3.0, "upper_mark_eV": -0.1}, "Y 4d": {"electrons_per_atom": 1.4, "centre_eV": -2.81, "lower_mark_eV": -3.9, "upper_mark_eV": -1.0}, "N 2p": {"electrons_per_atom": 4.0, "centre_eV": -2.84, "lower_mark_eV": -3.9, "upper_mark_eV": -1.9}}, "states_at_the_fermi_level_per_eV_per_atom": 0.54, "mean_states_per_eV_per_atom_in_ranges_from_the_fermi_level": {"−1.5 to 0 eV": 0.17, "−0.3 to 0 eV": 0.46, "0 to 0.3 eV": 0.53, "0 to 1.5 eV": 1.98}, "shares_at_the_fermi_level_percent": {"Ce 4f": 77, "Ce 5d": 9, "Y 4d": 6, "La 5d": 5, "N 2p": 2, "the rest": 1}, "states_at_the_fermi_level_per_eV_per_atom_of_its_element": {"La 5d": 0.3, "La 4f": 0.028, "Ce 5d": 0.19, "Ce 4f": 1.65, "Y 4d": 0.21, "N 2p": 0.027}}, "ground_state": {"method": "r²SCAN", "program": "our DFT code", "energy_above_hull_meV_per_atom": 23, "magnetic_order": "antiferromagnetic", "kind_of_order_is_decided_in_this_method": false}, "notes_on_the_results": {"notes": ["Within 1.5 eV of the Fermi level the density of states, per eV and atom and averaged over about 0.1 eV, is highest (4.01) at +1.25 eV. It stays above half of that from +0.78 to +1.43 eV. Unaveraged, it is under 0.002, as in a gap or a very light band, from about −1.48 to −0.98 eV.", "The remaining notes are on the crystal's structure and ground state.", "The magnetic order is undecided, since the lowest states are too close to rank with confidence."]}, "run_times": {"this_property": ["Our DFT code, r²SCAN single point with density of states (24 atoms, 147 k-points, 1,014-point k-mesh for the density of states, spin-polarised): 13 min on 16 vCPUs (Intel Xeon)."]}}